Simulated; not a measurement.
{"formula": "YPdSb", "space_group": "F-43m", "property": "lattice thermal conductivity", "of": {"temperature_K": 300}, "method": {"name": "the phonons' Boltzmann equation with three-phonon, four-phonon and isotope scattering, and wave-like tunnelling between branches, on forces from r²SCAN", "program": "The DFT code, phono3py 4.13 and FourPhonon 1.3, with our own scripts for the force constants", "known_error": "In our test of r²SCAN near 300 K on 44 crystals that are bonded in three dimensions, it lay typically 13% above single crystals' measured values and 50% above polycrystals', and one in ten was off by a factor of 2."}, "notes": ["The crystal is taken as perfectly ordered, and any mixing of its elements on one kind of site, as in a solid solution, would usually lower the conductivity, and greatly if their masses differ widely.", "The conductivity is a mean over directions, for the perfect lattice as it is at 0 K, whether or not that survives to this temperature.", "The force constants were fitted to the forces in 78 randomly displaced supercells, without the long-range forces of Born charges, for which the crystal's gap in r²SCAN is too narrow.", "The strongest bonds set the cubic forces' share, which says little of a loosely held atom.", "The carriers' medians are weighted by the heat that each mode carries, and that of the free path needn't be the product of the other two. These medians follow whichever modes still carry the heat, so more scattering can raise them.", "Branches are counted from the lowest at each wavevector.", "The phonons' mesh has 4,913 wavevectors, and a listed mode's share of the heat is that of all its equivalent wavevectors together. The modes nearest Γ also stand for the longer waves that the mesh misses, so their shares, and those of the lowest frequencies, depend on the mesh.", "Tunnelling between branches is in the conductivity, and is left out of the shares of the heat and of the medians.", "The grains' walls are taken to scatter every phonon.", "Wavevectors q are in the reciprocal axes of the conventional cell.", "The values leave out spin–orbit coupling."], "caution": "The crystal's structure or ground state is in some doubt; see the notes after the results.", "values": {"conductivity_W_per_m_K": 7.1, "isotopically_pure_conductivity_W_per_m_K": 7.3, "conductivity_in_100_nm_grains_W_per_m_K": 4.8, "frequency_below_which_heat_is_carried_in_100_nm_grains_cm-1": {"50%": 80, "90%": 130}, "percent_of_heat_by_the_lowest_three_branches_in_100_nm_grains": 77, "lattice_thermal_diffusivity_mm2_per_s": 4.2, "isochoric_heat_capacity_MJ_per_m3_K": 1.69, "heat_carriers": {"median_free_path_nm": 28, "median_speed_km_per_s": 2.2, "median_lifetime_ps": 11, "percent_of_heat_capacity_that_carries_half_the_heat": 2.7}, "frequency_below_which_heat_is_carried_cm-1": {"50%": 67, "90%": 125}, "percent_of_heat_by_frequency_cm-1": {"0 to 20": 8, "20 to 40": 22, "40 to 60": 15, "60 to 80": 19, "80 to 100": 14, "100 to 120": 10, "120 to 140": 9, "over 140": 4}, "percent_of_heat_by_branch": {"1": 26, "2": 23, "3": 35, "4": 5, "5": 5, "6": 4, "7 to 9": 2}, "modes_that_carry_the_most_heat": [{"branch": 3, "at": "q = (1/17, 1/17, 1/17)", "equivalent_wavevectors": 8, "frequency_cm-1": 24, "speed_km_per_s": 4.6, "lifetime_ps": 110, "percent_of_heat": 5.5}, {"branch": 3, "at": "q = (2/17, 0, 0)", "equivalent_wavevectors": 6, "frequency_cm-1": 27, "speed_km_per_s": 4.5, "lifetime_ps": 110, "percent_of_heat": 3.7}, {"branch": 3, "at": "q = (3/17, 1/17, 1/17)", "equivalent_wavevectors": 24, "frequency_cm-1": 45, "speed_km_per_s": 4.3, "lifetime_ps": 29, "percent_of_heat": 2.8}, {"branch": 2, "at": "q = (1/17, 1/17, 1/17)", "equivalent_wavevectors": 8, "frequency_cm-1": 13, "speed_km_per_s": 2.4, "lifetime_ps": 140, "percent_of_heat": 2.1}, {"branch": 1, "at": "q = (1/17, 1/17, 1/17)", "equivalent_wavevectors": 8, "frequency_cm-1": 13, "speed_km_per_s": 2.4, "lifetime_ps": 140, "percent_of_heat": 2.1}, {"branch": 3, "at": "q = (2/17, 2/17, 0)", "equivalent_wavevectors": 12, "frequency_cm-1": 39, "speed_km_per_s": 4.4, "lifetime_ps": 33, "percent_of_heat": 1.8}, {"branch": 3, "at": "q = (5/17, 3/17, 1/17)", "equivalent_wavevectors": 48, "frequency_cm-1": 76, "speed_km_per_s": 3.7, "lifetime_ps": 14, "percent_of_heat": 1.7}, {"branch": 1, "at": "q = (3/17, 1/17, 1/17)", "equivalent_wavevectors": 24, "frequency_cm-1": 24, "speed_km_per_s": 2.4, "lifetime_ps": 53, "percent_of_heat": 1.6}], "heat_capacity_weighted_anharmonic_linewidth_percent_of_frequency": 0.64, "cubic_forces_at_classical_thermal_displacements_percent_of_harmonic": 16, "four_phonon_percent_of_heat_carrying_phonons_scattering": 10, "tunnelling_percent_of_conductivity": 1}, "measured": ["Measured: thermal conductivity 2.4 W/(m K) (300 K, lattice part)."], "structure": {"cell": {"a": 6.575}, "sites": [["Y", "4a", 0, 0, 0], ["Pd", "4c", 0.25, 0.25, 0.25], ["Sb", "4b", 0.5, 0.5, 0.5]], "relaxed_in": "r²SCAN", "starting_structure": "a calculated one from the Materials Project"}, "ground_state": {"method": "r²SCAN", "program": "dft", "energy_above_hull_meV_per_atom": 0, "magnetic_order": "none"}, "notes_on_the_results": {"notes": ["The conductivity would be 13% higher without four-phonon scattering, and 1% higher in the relaxation-time approximation.", "Our own correction for the longest sound waves, which phono3py's mesh samples poorly, gives 8% of the conductivity.", "By the fitted force constants, the lowest optical mode at Γ is 142 cm⁻¹, with 51% of its kinetic energy on Pd and 49% on Sb; and the lowest mode of the waves that double the cell, at L, is 76 cm⁻¹, moving the atoms mostly across the wavevector, with 59% of its kinetic energy on Pd, 21% on Y and 20% on Sb. A mode can be low because its atoms are heavy, so these shares needn't show which atom is held most loosely.", "A separate calculation of its harmonic spectrum, by frozen waves, found no imaginary mode at its own wavevectors.", "The remaining notes are on the crystal's structure and ground state.", "Without spin–orbit coupling, a narrow gap in r²SCAN of a compound of Sb, Te, Hg or Tl can be too wide as well as too narrow."]}, "run_times": {"this_property": ["Drawing of randomly displaced supercells: 1 s on 4 vCPUs (AMD EPYC).", "r²SCAN single point, 71 runs: from 9 s (24 atoms, 3×3×3 k-mesh) to 48 s (30 atoms, 80 k-points) on 16 vCPUs, summing to 24 min.", "r²SCAN single point (30 atoms, 80 k-points): 4 s on one H100 GPU.", "r²SCAN single point, 10 runs: from 19 s (18 atoms, 36 k-points) to 65 s (21 atoms, 54 k-points) on 4 vCPUs, summing to 6.2 min.", "phono3py and FourPhonon, phonon Boltzmann transport with three-phonon scattering and randomly sampled four-phonon processes, after a fit of force constants to given forces (3 atoms, 4,913 three-phonon q-points): 93 s on 16 vCPUs (Intel Xeon).", "Together these used 7.3 vCPU-hours and 4 s of an H100."]}}